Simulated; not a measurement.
{"formula": "Bi2CuMnO6", "space_group": "C2/m", "property": "relaxed structure and formation energy", "method": {"name": "r²SCAN+U (U = 3 eV on Cu and 1.7 eV on Mn)", "program": "dft", "known_error": "On oxides, oxysalts and halides of mono- and divalent Cu in our tests, each left out of the fit of its elements' energies, it missed measured formation enthalpies by 0.02 eV per atom on average. Its competing phases and elements may have used one too. Put on one zero, their energies agreed within 0.13 meV per atom in nine of ten, but about one magnetic run in fifty ended in another state."}, "notes": ["A learned potential took the relaxation's first steps, and DFT finished it. No distortion of lower symmetry was looked for, except any that an order of spins or orbitals brings, so the crystal may be unstable against one.", "The values with spin–orbit coupling rest on a further run, with no atom moved and the spins started along c. All the others leave it out. In our tests on four compounds of Pb, formation energies lay 0.12 eV per atom below measured enthalpies on average without the coupling, and 0.03 below with it.", "The hull is built from a list of measured and predicted phases of these elements, in the same method. Most of those were relaxed by a learned potential and then loosely by DFT, which in a few left the potential's cell as it was.", "The energies of the metals with a U, and of O₂, F₂ and Cl₂, each have a shift that is fitted to measured formation enthalpies.", "A label such as O1 counts that element's sites, in the structure's order.", "The formation energy is relative to rhombohedral Bi, Cu's fitted energy, Mn's fitted energy and O₂'s fitted energy.", "Our list of phases has no other structure of this formula, so none was compared.", "Its gap is called direct or indirect in the zone of the magnetic cell, which is twice as large as the crystal's primitive cell and folds its bands.", "In our tests on ten oxides and oxychlorides of divalent Cu, the gap in r²SCAN with a U missed measured ones by 0.4 eV on average, and was from 1.0 too narrow to 0.4 too wide.", "r²SCAN+U can choose the wrong magnetic order, or give one to a crystal that really has none.", "Where Cu is beyond divalent, the gap and the moments can be false: r²SCAN with a U gave both to LaCuO₃, whose films are paramagnetic metals (Wang et al., arXiv:2504.07369, 2025)."], "caution": "Some of these results are doubtful; see the notes after them.", "values": {"formation_energy_eV_per_atom": -1.359, "energy_above_hull_meV_per_atom": 74, "band_gap_eV": 1.26, "gap_is_direct": false, "least_direct_gap_eV": 1.33, "density_g_per_cm3": 8.65, "volume_Å3_per_atom": 12.14, "magnetic_order": "antiferromagnetic", "kind_of_order_is_decided_in_this_method": true, "net_moment_μB_per_formula_unit": 0.0, "formation_energy_with_spin_orbit_eV_per_atom": -1.263, "band_gap_with_spin_orbit_eV": 1.2, "dimensions_of_bonding": 3, "is_polar": false, "nearest_neighbours_Å": {"Mn–O": 1.88, "Cu–O": 1.96, "Bi–O": 2.26}, "neighbours": {"Bi": "7 O at 2.26 to 2.75 Å [1 more O at 2.96 Å]", "Cu": "6 O (4 at 1.96 and 2 at 2.75 Å) [CuO₄ square, angles 87 to 93°]", "Mn": "6 O (2 at 1.88 and 4 at 1.93 Å) [MnO₆ octahedron, angles 85 to 95°]", "O1": "1 Mn at 1.88 Å, 3 Bi (1 at 2.26 and 2 at 2.75 Å) and 1 Cu at 2.75 Å", "O2": "1 Mn at 1.93 Å, 1 Cu at 1.96 Å (Mn–O–Cu 142°) and 2 Bi at 2.27 and 2.52 Å"}, "shortest_distances_of_other_pairs_Å": {"Bi–Mn": 3.16, "Bi–Cu": 3.29, "Bi–Bi": 3.54, "Cu–Mn": 3.68}, "lowest_mixture_of_other_formulas": [{"formula": "Bi2CuO4", "space_group": "P4/ncc", "share_of_atoms": 0.42, "formation_energy_eV_per_atom": -1.241, "structure_is_from": "the Materials Project"}, {"formula": "Bi3Mn3O11", "space_group": "Pn-3", "share_of_atoms": 0.34, "formation_energy_eV_per_atom": -1.637, "structure_is_by_analogy": true}, {"formula": "BiMn2O5", "space_group": "Pbam", "share_of_atoms": 0.16, "formation_energy_eV_per_atom": -1.814, "structure_is_from": "the Materials Project"}, {"formula": "CuO", "space_group": "C2/c", "share_of_atoms": 0.08, "formation_energy_eV_per_atom": -0.813, "structure_is_from": "the Materials Project"}], "energy_above_that_mixture_meV_per_atom": 74}, "structure": {"cell": {"a": 9.879, "b": 5.294, "c": 5.118, "beta": 114.85}, "sites": [["Bi", "4i", 0.2485, 0, 0.7277], ["Cu", "2a", 0, 0, 0], ["Mn", "2d", 0, 0.5, 0.5], ["O", "4i", 0.3056, 0, 0.2037], ["O", "8j", 0.0709, 0.2546, 0.3074]], "relaxed_in": "r²SCAN+U (U = 3 eV on Cu and 1.7 eV on Mn)", "before_relaxation": {"source": "a calculated one from the Alexandria database", "space_group": "C2/m", "cell": {"a": 10.181, "b": 5.328, "c": 5.171, "beta": 115.35}, "sites": [["Bi", "4i", 0.2478, 0, 0.7244], ["Cu", "2a", 0, 0, 0], ["Mn", "2d", 0, 0.5, 0.5], ["O", "4i", 0.3062, 0, 0.2039], ["O", "8j", 0.0731, 0.2497, 0.3063]]}}, "notes_on_the_results": {"notes": ["Occupations of the d shells' natural orbitals, out of 1 for each spin, with U = 3 eV on Cu and 1.7 eV on Mn: Cu, majority 1.00 × 3, 0.98 × 2 and minority 1.00 × 3, 0.98, 0.38; Mn, majority 0.99 × 3, 0.50, 0.49 and minority 0.33, 0.30, 0.13 × 2, 0.11.", "The electrons with a U may settle in several states, and this is the lowest that a search found in this cell."]}, "run_times": {"relaxation_and_ground_state": ["The learned potential PET-OMat, first guess at the structure, which DFT may not use (10 atoms): 7 s on 4 vCPUs (AMD EPYC).", "r²SCAN+U single point, 20 runs: from 7 s (10 atoms, 72 k-points, light settings) to 32 s (20 atoms, 50 k-points, spin-polarised, light settings) on 4 vCPUs (AMD EPYC), summing to 5.3 min.", "r²SCAN+U single point, 15 runs (spin-polarised): from 9 s (20 atoms, 48 k-points, light settings) to 24 s (20 atoms, 192 k-points) on 16 vCPUs (AMD EPYC), summing to 3.6 min.", "r²SCAN+U search for the lowest filling of the orbitals, 2 runs (spin-polarised, light settings): 10 s (10 atoms, 24 k-points) and 15 s (20 atoms, 15 k-points) on 4 vCPUs (AMD EPYC).", "r²SCAN+U relaxation, 4 runs (spin-polarised): from 12 s (10 atoms, 162 k-points, 2 steps) to 30 s (20 atoms, 50 k-points, 8 steps) on 16 vCPUs (AMD EPYC), summing to 86 s.", "r²SCAN+U single point with band energies, 4 runs (20 atoms, spin-polarised): from 13 s (24 k-points, bands at 14 k-points) to 56 s (192 k-points, bands at 99 k-points) on 16 vCPUs (AMD EPYC), summing to 2.5 min.", "r²SCAN+U+SOC single point with band energies (20 atoms, 24 k-points, bands at 14 k-points): 76 s on 16 vCPUs (AMD EPYC).", "Together these used 2.7 vCPU-hours."]}}